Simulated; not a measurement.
{"formula": "AuScTe2", "space_group": "Amm2", "property": "orbital make-up of the electronic states", "method": {"name": "r²SCAN+rVV10, with Löwdin's projections of the states", "program": "our DFT code", "known_error": "In our tests on 61 crystals, our DFT code and VASP agreed within 0.05 eV on a centre and 1 point on a share nine times in ten, but another choice of orbitals often changes a share by 10 to 60% of itself, and typically moves a centre by 0.1 eV, or by 0.3 for an early metal's d and 0.7 for a metal's p."}, "notes": ["Our DFT code projects the states on free atoms' orbitals, made orthogonal by Löwdin's method, and our own script averages over energy, so counts and shares are approximate.", "A shell's centre is the mean energy of the middle 80% of its filled states, over all its element's atoms, and its marks are the means around their 10% and 90% points. Its count includes its share of the bonds, so a formally empty shell has one too.", "Energies are from the Fermi level, and states are counted down to −12 eV, or −17 for Sc 3d, Te 5s and Te 5p. A shell may have gaps between its marks, so its centre is a mean and needn't be a level. Weight in a distant band can pull a mark far out, and the centre too.", "Densities of states are of both spins, and are converged to about 5%, except beside narrow peaks and in dips. Those at the Fermi level are averaged over about 0.1 eV, so beside a steep edge they take in its tail.", "The rest of the states lies in shells that aren't named, such as most elements' outer s, or in no orbital, as between the atoms. Most metals' empty p shells aren't projected on, so their neighbours' counts and shares take in part of that weight.", "The d shell of Sc is wide enough to take in part of the neighbours' states, so its weight in the filled states and at the Fermi level can be too high.", "These states are calculated without spin–orbit coupling, which would split Au 5d and Te 5p."], "values": {"filled_shells": {"Au 5d": {"electrons_per_atom": 9.6, "centre_eV": -4.65, "lower_mark_eV": -5.9, "upper_mark_eV": -2.8}, "Sc 3d": {"electrons_per_atom": 1.8, "centre_eV": -2.23, "lower_mark_eV": -7.0, "upper_mark_eV": -0.6}, "Te 5s": {"electrons_per_atom": 1.8, "centre_eV": -11.49, "lower_mark_eV": -12.5, "upper_mark_eV": -7.5}, "Te 5p": {"electrons_per_atom": 4.5, "centre_eV": -2.98, "lower_mark_eV": -5.9, "upper_mark_eV": -0.9}}, "states_at_the_fermi_level_per_eV_per_atom": 0.18, "mean_states_per_eV_per_atom_in_ranges_from_the_fermi_level": {"−1.5 to 0 eV": 0.57, "−0.3 to 0 eV": 0.2, "0 to 0.3 eV": 0.19, "0 to 1.5 eV": 0.34}, "shares_at_the_fermi_level_percent": {"Te 5p": 41, "Sc 3d": 27, "Au 5d": 13, "Te 5s": 2, "the rest": 17}, "states_at_the_fermi_level_per_eV_per_atom_of_its_element": {"Au 5d": 0.097, "Sc 3d": 0.2, "Te 5s": 0.008, "Te 5p": 0.15}}, "structure": {"cell": {"a": 3.979, "b": 3.917, "c": 12.857}, "sites": [["Au", "2a", 0, 0, 0], ["Sc", "2b", 0.5, 0, 0.1814], ["Te", "2a", 0, 0, 0.77], ["Te", "2b", 0.5, 0, 0.5055]], "relaxed_in": "r²SCAN+rVV10", "starting_structure": "a calculated one from the Alexandria database"}, "ground_state": {"method": "r²SCAN+rVV10", "program": "our DFT code", "energy_above_hull_meV_per_atom": 82, "magnetic_order": "none"}, "notes_on_the_results": {"notes": ["Within 1.5 eV of the Fermi level the density of states, per eV and atom and averaged over about 0.1 eV, is highest (0.86) at the lower end of that range. Within 1.5 eV of the Fermi level it is lowest (0.18) at the Fermi level."]}, "run_times": {"this_property": ["Our DFT code, r²SCAN+rVV10 single point with density of states (4 atoms, 900 k-points, 5,508-point k-mesh for the density of states): 29 s on 16 vCPUs (AMD EPYC)."]}}